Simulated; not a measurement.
{"formula": "Na3Sn2Cl7", "space_group": "Cmc2_1", "property": "relaxed structure and formation energy", "method": {"name": "r²SCAN+rVV10", "program": "dft"}, "notes": ["The values with spin–orbit coupling rest on a further run, with no atom moved. All the others leave it out.", "The hull is built from a list of measured and predicted phases of these elements, in the same method. Most of those were relaxed by a learned potential and then loosely by DFT, which in a few left the potential's cell as it was.", "A label such as Na1 counts that element's sites, in the structure's order.", "The formation energy is relative to bcc Na, grey Sn and Cl₂ molecules.", "Our list of phases has no other structure of this formula, so none was compared.", "The gap of a halide in r²SCAN+rVV10 is typically 25 to 35% too narrow, by our tests."], "caution": "Some of these results are doubtful; see the notes after them.", "values": {"formation_energy_eV_per_atom": -1.643, "energy_above_hull_meV_per_atom": 43, "cohesive_energy_eV_per_atom": 3.27, "band_gap_eV": 2.94, "gap_is_direct": true, "least_direct_gap_eV": 2.94, "density_g_per_cm3": 2.98, "volume_Å3_per_atom": 25.71, "magnetic_order": "none", "formation_energy_with_spin_orbit_eV_per_atom": -1.638, "band_gap_with_spin_orbit_eV": 2.89, "least_direct_gap_with_spin_orbit_eV": 2.89, "dimensions_of_bonding": 3, "is_polar": true, "nearest_neighbours_Å": {"Sn–Cl": 2.65, "Na–Cl": 2.68}, "neighbours": {"Na1": "6 Cl (4 at 2.68 to 2.86 and 2 at 3.25 Å) [NaCl₆ trigonal prism]", "Na2": "6 Cl (5 at 2.71 to 2.90 and 1 at 3.29 Å) [NaCl₆ octahedron, uneven bonds, angles 71 to 120°; 1 more Cl at 3.74 Å]", "Sn": "6 Cl (3 at 2.65 to 2.68 and 3 at 3.02 to 3.09 Å) [1 more Cl at 3.69 Å]", "Cl1": "2 Na at 2.68 and 2.86 Å and 2 Sn at 3.09 Å", "Cl2": "2 Sn at 2.65 and 3.03 Å and 3 Na (1 at 2.75, 1 at 3.25 and 1 at 3.29 Å)", "Cl3": "2 Sn at 2.65 and 3.02 Å and 2 Na at 2.89 and 2.90 Å", "Cl4": "1 Sn at 2.68 Å and 3 Na (1 at 2.71 and 2 at 2.77 Å)"}, "shortest_distances_of_other_pairs_Å": {"Na–Sn": 3.92}, "lowest_mixture_of_other_formulas": [{"formula": "NaSn2Cl5", "space_group": "Pnnm", "share_of_atoms": 0.667, "formation_energy_eV_per_atom": -1.456, "structure_is_from": "the Materials Project"}, {"formula": "NaCl", "space_group": "Fm-3m", "share_of_atoms": 0.333, "formation_energy_eV_per_atom": -2.147, "structure_is_from": "the Materials Project"}], "energy_above_that_mixture_meV_per_atom": 43}, "structure": {"cell": {"a": 23.43, "b": 6.978, "c": 7.549}, "sites": [["Na", "4a", 0, 0.2889, 0], ["Na", "8b", 0.2, 0.2637, 0.1293], ["Sn", "8b", 0.1005, 0.2178, 0.5438], ["Cl", "4a", 0, 0.0258, 0.7421], ["Cl", "8b", 0.0767, 0.4655, 0.2223], ["Cl", "8b", 0.1596, 0.0738, 0.8117], ["Cl", "8b", 0.2016, 0.3836, 0.4786]], "relaxed_in": "r²SCAN+rVV10", "before_relaxation": {"source": "a calculated one from the Alexandria database", "space_group": "Cmc2_1", "cell": {"a": 24.855, "b": 7.161, "c": 7.676}, "sites": [["Na", "4a", 0, 0.2285, 0], ["Na", "8b", 0.1965, 0.2594, 0.0858], ["Sn", "8b", 0.1078, 0.2446, 0.5083], ["Cl", "4a", 0, 0.1089, 0.666], ["Cl", "8b", 0.0859, 0.4129, 0.1485], ["Cl", "8b", 0.1537, 0.0698, 0.7834], ["Cl", "8b", 0.2065, 0.382, 0.4425]]}}, "notes_on_the_results": {"notes": ["DFT reaches this structure both by itself and after a learned potential has taken the relaxation's first steps. No distortion of lower symmetry was looked for, except any that an order of spins or orbitals brings, so the crystal may be unstable against one.", "The crystal's relaxation moved far from the starting structure.", "Through its 6 Cl, Na1 shares edges with 2 Na and 4 Sn, and corners with 6 Na (Na–Cl–Na 105 to 173°) and 4 Sn. Through its 6 Cl, Na2 shares a face with 1 Sn, edges with 2 Sn, and corners with 10 Na (Na–Cl–Na 100 to 148°) and 2 Sn. Through its 6 Cl, Sn shares a face with 1 Na, edges with 4 Na, and corners with 4 Na and 5 Sn (Sn–Cl–Sn 99 to 148°).", "No moments survive from a start with parallel spins.", "The band gap is direct, at Γ."], "on_the_method": {"known_error": "On compounds with a large volume per atom in our tests, it missed measured formation enthalpies by 0.06 eV per atom and volumes by 1.7% on average. Its competing phases and elements may have used any of our builds. Put on one zero, their energies agreed within 0.13 meV per atom in nine of ten, but about one magnetic run in fifty ended in another state."}}, "run_times": {"relaxation_and_ground_state": ["The learned potential PET-MAD, first guess at the structure, which DFT may not use (24 atoms): 15 s on 4 vCPUs (AMD EPYC).", "r²SCAN+rVV10 single point, 3 runs (24 atoms): from 24 s to 30 s (both of those: 20 k-points, spin-polarised) on 16 vCPUs (Intel Xeon), summing to 78 s.", "r²SCAN+rVV10 single point (24 atoms, 15 k-points): 22 s on 4 vCPUs (Intel Xeon).", "r²SCAN+rVV10 relaxation, 2 runs (24 atoms): 25 s (15 k-points, 11 steps) and 64 s (20 k-points, 12 steps) on 16 vCPUs (Intel Xeon).", "r²SCAN+rVV10 single point with band energies, 2 runs (24 atoms, 20 k-points): 11 s (bands at 9 k-points) and 28 s (bands at 42 k-points) on 16 vCPUs (Intel Xeon).", "r²SCAN+rVV10+SOC single point with band energies (24 atoms, 15 k-points, bands at 9 k-points): 27 s on 16 vCPUs (Intel Xeon).", "Together these used 65 vCPU-minutes."]}}